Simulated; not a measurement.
{"film": "NiSi", "face": "NiSi(111)", "precursor": "Ni(Me-amd)2", "co_reactants": ["Si3H8"], "abbreviations": {"HMe-amd": "N,N'-dimethylacetamidine, C4H10N2", "Me-amd": "N,N'-dimethylacetamidinate, C4H9N2"}, "about": "A calculated cycle of thermal atomic layer deposition (ALD), in growth on one face of the film itself, so it says nothing of nucleation on another material. Its values are calculated, and use a measurement only where they say so. The precursor and the process may never have been tried, and volatility wasn't calculated. * marks an adsorbed species, (g) a gas and (s) a solid. Formulas show which atoms are joined, and no multiple bonds.", "caveat": "In rev-vdW-DF2's tests of this slab with Cl, CO and an adatom, a finer k-mesh than the energies' moved an energy of adsorption by up to 0.01 eV (0.8%), a wider cell (where the site was the same) by 0.009 eV (0.7%), and more held layers by 0.03 eV (2.3%), where the percentages are of those energies' mean size.", "series": ["Thermal ALD on NiSi(111) with Si3H8, in which the metal's precursor changes", "Thermal ALD on NiSi(111) from Ni(Me-amd)2, in which the co-reactant changes", "Thermal ALD from Ni(Me-amd)2 and Si3H8, in which the film or its face changes"], "conditions": "Ni(Me-amd)2 at 10 Pa for 2 s, then Si3H8 at 100 Pa for 10 s, each followed by 5 s in vacuum.", "method": {"slab": "The slab was cut from the crystal at rev-vdW-DF2's lattice (a = 5.156, b = 3.364, c = 5.600 Å), and is 8.2 Å thick, with its lowest 57% of atoms held and Ni and Si outermost. In rev-vdW-DF2 it had the lowest surface energy, by only 1 to 3%, of 39 endings of 9 low-index faces that aren't polar, each in its smallest cell, at chemical potentials midway between those of the film's equilibria with its two neighbouring solids.", "dft": "Plane-wave PAW DFT in our DFT code. Each adsorbed fragment and each step was calculated alone on a slab about 11 to 14 Å wide. Learned potentials proposed poses and paths, and rev-vdW-DF2 gave the structures and the adsorbates' harmonic vibrations. r²SCAN+rVV10, optB88-vdW and RPBE are single points on those. optB88-vdW is close kin to rev-vdW-DF2, so their agreement shows little. RPBE has no dispersion, and can leave a molecule unbound on those structures, which acts as a false barrier to its landing, so its kinetics means little for bulky precursors.", "network": "The steps were listed by rule: the loss of each ligand, the scissions of small fragments, chosen transfers of H and of ligands, and the ways to volatile products. A step outside that list may be faster. A metal complex or silane that any of our cycles doses is taken only in the pose in which it lands, even where a step makes it on the face. Some have a form that is lower by 0.2 to about 2 eV, so such a step can be far too slow. A larger ligand breaks down only by the one or two routes that a rough search with the learned potential PET-MAD found easiest, and takes H in one order. That choice matters: for one Ru precursor, adding other cycles' carbon fragments cut the growth 7 to 600 times, and the precursor's own deposition thousands of times.", "rates": "Harmonic transition-state theory, on the adsorbates' own modes less a saddle's lowest, with those under 50 cm⁻¹ raised to that, and ideal gases with their full entropy. There's no tunnelling, and equivalent paths count once. Diffusion and a molecule's landing in its adsorbed state are assumed to have no barrier. An atom joins or leaves a solid, with no barrier, as a bare adatom. On a flat face a lone one usually lies well above the solid, so the last ligand may leave more easily at a real step or island. A metal atom can also do so with one of the face's O, as at a kink, and in a further run with one halogen. Either can give etching, which may or may not be real. Where DFT's layers of a compound film's own elements, or of Al or Zn, gather into islands, atoms also pass straight between those and the solids, which can speed etching as well as growth, though a step's values are a lone adatom's. Other atoms first have to leave theirs.", "simulation": "Our own mean-field rate equations, with 15 sites a nm² and nothing fitted to measurements, ran from the clean face for up to 100 cycles. Residues can go on building up for thousands, so even a growth that isn't marked as still changing may later fall, or stop. By-products never return, one with a metal, Si or B but no C or H leaves no faster than its vapour pressure in that functional allows (where it isn't also a reactant, and the calculated solids and 100 Pa of O2 can make it up; RPBE's is often many powers of ten above the others', and can give false etching), and the face keeps its structure. In a cycle, residues stay on top and block the face, and a solid that their chemical potentials favour is only noted. The precursor was also run by itself, on the steps that all its cycles on this face share, and once more with its metal's carbides, nitrides, oxides and phosphides free to grow and one atomic layer of the film within reach. Any carbon of its own can also become graphite, with no barrier, in a third such run, and in no other. In those three its own O, and its N except on a nitride, are crowded as its other fragments are. No other solid has a surface of its own, so the model can miss the growth of an oxide that ends a real window. The cycles ended sooner only where they repeated exactly, or were very slow to integrate. Any others are marked as still changing if their deposit varied by over 5% plus 0.005 atoms a nm² in the last 30, unless they swing. A swing's mean can depend on the time steps. The metal and each calculated compound of the film's two elements can grow, with no barrier to nucleation or to mixing, though a bare metal atom reaches a compound only through its pure solid, and one atomic layer of the earlier film can react in each cycle, or in the whole of a reactant's run by itself. Many windows rest on that depth. Si or B that nothing takes up stays adsorbed, so its dose limits itself by assumption. Bare foreign adatoms that are under 1e-20 a site name no solid, unless the face also holds islands of them, or bare carbon chains.", "crowding": "A fragment's binding weakens as in DFT's layers of it, or of one with the same two or more atoms other than H, and steeply beyond the densest, which a small cell can make too sharp for a large ligand. Any other, and NH3, is raised by the layer's spreading pressure times its van der Waals footprint, and if it's volatile by at most its binding. Any attraction in DFT's layers is left out, unless single atoms gather into islands. A gas with a calculated vapour pressure counts as volatile above 1e-4 Pa, a sharp switch that can itself start or stop the growth. Only this cycle's own layers lend their curves, so another cycle on this face may crowd the same fragment differently. A molecule that may lie on top of the layer takes almost no room, so one that evaporates slowly can pile up past a layer. A metal complex's saddle is raised as its reactants are, and any other by the mean of its two sides. There are no hydrogen bonds between unlike species, so NH3 and H2O are hindered too much. In 5678 of our rev-vdW-DF2 calculations of a fragment or a saddle in a layer of another, made after this rule was chosen, the mean rise was 0.52 eV, and 0.80 eV by this rule, whose mean error was 0.50 eV (77% of the rises' mean size). 40% of those layers were of O, CO, Cl or F, and 75% on pure metals. A full layer can jam, since a step's products need their whole size in it, which can give a false lack of growth. Growth can be very sensitive to those sizes: making one residue 7% smaller cut one cycle's a hundredfold, and giving fragments that differ only in H their own sizes, in place of one, moved some onsets by over 200 K, in several functionals alike. The model also assumes that H crowds only H, that bare metal atoms crowd only each other, that a co-reactant's own O, N, halogen, Si, B, Al or Zn species crowd only each other (but for O beside a halide or oxide precursor), and that all the rest crowd each other. In DFT's layers those groups do crowd each other. The assumption stands in for a real layer's defects and for reactions on top of it, so the groups' amounts can add up to more than a real face holds. One further run has a single group. Where a layer was calculated in two cells, and its lone fragment binds more strongly in the wider one than in the narrower, that gain counts as part of the crowding here, also for the fragments that take its curve, and so isn't in the printed steps."}, "checks_against_measurements": ["This model missed our pass mark against published processes (70% of each outcome right, and temperatures within 50 K, better than guessing their median and 75% in order). So did an earlier version, whose cases guided its changes. It ran at its own doses, on flat faces, and is fitted to no case, but wasn't built blind to any. Growth counted, self-limited or not, at any temperature that the paper tried, unless one foreign solid stayed favoured. The figures are rev-vdW-DF2's. Its new cases are too few for a pass. Of 6 processes that grew the metal, it grew it in 3, but all of those are just old cases with one more dose. In 6 that grew an oxide or a nitride, it grew no metal, but nothing else either. For 7 precursors, its temperatures of decomposition were a mean 219 K from the published ones (42% of the absolute temperature; +162 K with its sign), or 120 K (23%; +40 K) if their carbon can become graphite, against 85 K for guessing their median. Many of the published ones are only upper bounds, and one is disputed. On the old cases, which are no test of the changes, it grew the metal in 19 of the 24 that did (RPBE in 4, and rev-vdW-DF2 in 2 if every adsorbate crowds every other), and wrongly in 3 of the 11 that didn't. It was off by 78 K (16%; +58 K) in 18 lowest reported temperatures of growth, against 47 K for guessing, and by 267 K (50%; +255 K) in 8 of decomposition, or 126 K (24%; +37 K) with graphite, against 86 K. Temperatures outside 50 to 650 °C count as those ends, and without graphite 9 of the 15 precursors didn't decompose below 650 °C. Most of the processes that grew the metal burn the ligands of Ru, Rh or Ir, and none confirms the model's growth from a chloride, or of a silicide or an aluminide.", "Against the tabulated enthalpies of 26 whole reactions of 12 precursors (halides, carbonyls and RuO₄), for each molecule of precursor, the mean absolute error was 1.57 eV (47% of the mean size) in rev-vdW-DF2, 1.59 (47%) in r²SCAN+rVV10, 1.94 (57%) in optB88-vdW and 1.76 (52%) in RPBE. Every one was too far uphill in every method, so the methods' spread doesn't show this error. VASP repeated three of them in all but RPBE, and was a further 0.05 to 0.36 eV uphill (2% to 13% of the error). In rev-vdW-DF2, 93 differences between them of over 0.3 eV (5.1 on average) were 15% off, and 95% had the right sign. So rev-vdW-DF2 missed our pass mark (0.5 eV and 15%). For 3 that burn two precursors' ligands, the mean absolute error was 5.53 eV (8.9% of the mean size) in rev-vdW-DF2, 4.46 (7.1%) in r²SCAN+rVV10, 5.67 (9.1%) in optB88-vdW and 4.88 (7.8%) in RPBE. So rev-vdW-DF2 missed our pass mark (the same).", "Against 15 barriers of small molecules on Ru, Rh, Ir and NiAl, derived from measurements (three are those of functionals that match molecular beams, one of them RPBE), the mean absolute error was 0.41 eV (46% of the mean size) in rev-vdW-DF2, 0.50 (55%) in r²SCAN+rVV10, 0.35 (39%) in optB88-vdW and 0.16 (18%) in RPBE. On average rev-vdW-DF2 put the 7 from the gas 0.56 eV (77%) too low, the 5 splittings on the surface 0.29 eV (31%) too low and the 3 recombinations 0.28 eV (22%) too high. In rev-vdW-DF2, 29 differences between them of over 0.2 eV (0.87 on average) were 58% off, and 86% had the right sign. So rev-vdW-DF2 missed our pass mark (0.2 eV and 25%, with differences under 50% off and 85% right in sign). RPBE met it. Trends between faces are barely tested. No measured case had a halogen, a precursor or a large ligand, or was on Mo or a silicide.", "Against 9 binding energies of H, O and small molecules on Ru, Rh and Ir, derived from measurements, the mean absolute error was 0.33 eV (29% of the mean size) in rev-vdW-DF2, 0.49 (43%) in r²SCAN+rVV10, 0.33 (29%) in optB88-vdW and 0.29 (25%) in RPBE. In rev-vdW-DF2, all of them were too strong. RPBE's error is mostly that of NH₃ and two alkanes, which it binds too weakly or not at all. In rev-vdW-DF2, 7 differences between them of over 0.2 eV (0.61 on average) were 25% off, and 100% had the right sign. So rev-vdW-DF2 missed our pass mark (0.2 eV and 25%, with differences under 50% off and 85% right in sign). Trends between faces are barely tested. No measured case had a halogen, a precursor or a large ligand, or was on Mo or a compound."], "this_network": {"fragments": 71, "steps": {"with a saddle": 104, "with no saddle on their lowest proposed path": 2}, "layers": 16}, "how_steps_are_given": "Each functional's list is the reaction energy and the barrier (electronic, in eV), and log10 of the rate constant per second at 200, 300 and 400 °C. All are for the bare face, and count from reactants that lie apart, so crowding changes them. A rate is the constant times each reactant's coverage, and a landing's is for one site at its dose's pressure. The bonds and the prefactor are rev-vdW-DF2's, and the prefactor goes with the electronic barrier at 300 °C. The lists of fastest steps rank only scissions, chosen transfers and desorption, and not additions or most other reverse steps, which may be faster.", "cycle": {"simulation": "rev-vdW-DF2's at 150 °C", "outcome": "unlimited growth, off the film's composition, with solid C favoured", "its mean cycle's balance for each Ni atom, to two figures, without traces but with side reactions, which an endless supply of gas can make huge": "Ni(Me-amd)2(g) + 0.22 Si3H8(g) → 0.018 Ni3Si2(s) + 0.32 Ni2Si(s) + 0.3 NiSi(s) + 0.26 HMe-amd(g) + 1.7 CH3CHNCH3(g) + 1.7 HCN(g) + 1.6 H2(g)", "route": "One closed route along that cycle's net flows, for one unit of Ni2Si. Others run beside it, so its net reaction needn't be the balance.", "net": {"reaction": "2 Ni(Me-amd)2(g) + 1/3 Si3H8(g) → Ni2Si(s) + 10/3 HMe-amd(g) + 2/3 CH3CHNCH3(g) + 2/3 HCN(g)", "electronic energy, and free energy at 200, 300 and 400 °C with each gas at 1 bar, in eV": {"rev-vdW-DF2": [-3.16, -4.64, -4.97, -5.3], "r²SCAN+rVV10": [-3.09, -4.57, -4.91, -5.23], "optB88-vdW": [-2.77, -4.25, -4.59, -4.92], "RPBE": [-3.39, -4.87, -5.21, -5.54]}, "agreement": "The functionals agree on the sign at 300 °C, where they differ by up to 0.62 eV, or 13% of its mean size.", "by_other_methods": {"about": "Enthalpy at 298 K, partly from measurement. The gases and the solid's free atoms are in each method, in Gaussians, with rev-vdW-DF2's vibrations. The atoms condense by their elements' measured enthalpies of sublimation (CRC Handbook, 2000), and a compound forms from its elements in rev-vdW-DF2. It has no spin–orbit coupling, whose lowering of a heavy atom would put deposition further downhill. No rate or simulation uses it. Against the tabulated enthalpies of 12 reductions of gaseous halides and oxides by H₂, the mean absolute error was 0.46 eV (20% of the mean size) in ωB97M-V, 0.55 (23%) in ωB97M(2) and 0.35 (15%) in CCSD(T). So ωB97M-V missed our pass mark (0.5 eV and 15%). On the 26 reactions by which the slabs' methods were checked, the mean absolute error was 0.72 eV (21% of the mean size) in ωB97M-V, 0.85 (25%) in ωB97M(2) and 0.32 (9.4%) in CCSD(T). On the 3 that burn ligands, the mean absolute error was 1.68 eV (2.7% of the mean size) in ωB97M-V, 1.68 (2.7%) in ωB97M(2) and 0.32 (2.1%) in CCSD(T) (on the 1 that gave a value). No scored case had Rh or Ir. The double hybrid ωB97M(2) can break down on Ni and Co complexes: it gives 4.0 eV for Ni(CO)4 → Ni + 4 CO, over twice CCSD(T)'s 1.9. No scored case had Co.", "enthalpy_at_25_°C_eV": {"CCSD(T)": -2.68, "ωB97M-V": -3.86, "ωB97M(2)": -2.0}}}, "doses": [{"dose": "Ni(Me-amd)2", "sum": "NiSi(s) + 2 Ni(Me-amd)2(g) + 8/3 H* → Ni2Si(s) + Ni* + 10/3 HMe-amd(g) + 2/3 CH3CHNCH3(g) + 2/3 HCN(g)", "steps": [{"step": "Ni(Me-amd)2(g) → Ni(Me-amd)2*", "times": "2", "rev-vdW-DF2": [-4.87, 0.0, 3.7, 3.7, 3.7], "r²SCAN+rVV10": [-5.34, 0.0, 3.7, 3.7, 3.7], "optB88-vdW": [-4.96, 0.0, 3.7, 3.7, 3.7], "RPBE": [-2.36, 0.0, 3.7, 3.7, 3.7]}, {"step": "Ni(Me-amd)2* → Ni(Me-amd)* + Me-amd*", "times": "2", "rev-vdW-DF2": [-1.25, 0.2, 10.7, 11.1, 11.3], "r²SCAN+rVV10": [-1.33, 0.25, 10.2, 10.7, 11.0], "optB88-vdW": [-1.16, 0.21, 10.6, 11.0, 11.3], "RPBE": [-1.64, 0.15, 11.2, 11.5, 11.7], "bonds_at_the_saddle": "Ni–N 2.19 Å", "log10_prefactor": 12.9}, {"step": "Ni(Me-amd)* → Ni* + Me-amd*", "times": "2", "rev-vdW-DF2": [-0.07, 0.63, 5.7, 6.8, 7.6], "r²SCAN+rVV10": [-0.13, 0.65, 5.4, 6.6, 7.4], "optB88-vdW": [-0.06, 0.62, 5.8, 6.9, 7.7], "RPBE": [0.15, 0.72, 4.6, 6.0, 6.9], "bonds_at_the_saddle": "Ni–N 2.04 Å", "log10_prefactor": 12.3}, {"step": "Me-amd* → CH3CNCH3* + CH3N*", "times": "2/3", "rev-vdW-DF2": [-0.45, 0.5, 8.3, 9.1, 9.7], "r²SCAN+rVV10": [-0.49, 0.49, 8.4, 9.2, 9.8], "optB88-vdW": [-0.49, 0.48, 8.6, 9.4, 9.9], "RPBE": [-0.49, 0.65, 6.8, 7.8, 8.6], "bonds_at_the_saddle": "N–C 1.89 Å", "log10_prefactor": 13.6}, {"step": "CH3N* → CH2N* + H*", "times": "2/3", "rev-vdW-DF2": [-0.19, 1.01, 3.1, 4.7, 5.8], "r²SCAN+rVV10": [-0.33, 1.02, 2.9, 4.6, 5.7], "optB88-vdW": [-0.18, 1.04, 2.7, 4.4, 5.6], "RPBE": [-0.15, 1.11, 1.9, 3.7, 5.0], "bonds_at_the_saddle": "C–H 1.65 Å", "log10_prefactor": 13.5}, {"step": "CH2N* → HCN* + H*", "times": "2/3", "rev-vdW-DF2": [-0.06, 1.41, -0.1, 2.3, 3.9], "r²SCAN+rVV10": [-0.13, 1.5, -1.1, 1.4, 3.2], "optB88-vdW": [-0.04, 1.43, -0.3, 2.1, 3.8], "RPBE": [0.08, 1.39, 0.1, 2.4, 4.1], "bonds_at_the_saddle": "C–H 1.37 Å", "log10_prefactor": 14.7}, {"step": "Me-amd* + H* → HMe-amd*", "times": "10/3", "rev-vdW-DF2": [0.32, 1.04, 2.8, 4.5, 5.7], "r²SCAN+rVV10": [0.37, 1.13, 1.8, 3.7, 5.1], "optB88-vdW": [0.37, 1.16, 1.5, 3.5, 4.9], "RPBE": [0.48, 1.27, 0.3, 2.5, 4.0], "bonds_at_the_saddle": "N–H 1.49 Å", "log10_prefactor": 13.7}, {"step": "HMe-amd* → HMe-amd(g)", "times": "10/3", "rev-vdW-DF2": [2.46, 2.46, -5.5, -1.1, 2.0], "r²SCAN+rVV10": [2.82, 2.82, -9.4, -4.3, -0.7], "optB88-vdW": [2.48, 2.48, -5.7, -1.2, 1.9], "RPBE": [0.95, 0.95, 10.5, 12.2, 13.1], "log10_prefactor": 20.5}, {"step": "CH3CNCH3* + H* → CH3CHNCH3*", "times": "2/3", "rev-vdW-DF2": [0.02, 0.69, 5.5, 6.7, 7.5], "r²SCAN+rVV10": [0.07, 0.73, 5.0, 6.3, 7.2], "optB88-vdW": [0.06, 0.75, 4.9, 6.2, 7.1], "RPBE": [0.21, 0.78, 4.5, 5.8, 6.8], "bonds_at_the_saddle": "C–H 1.49 Å", "log10_prefactor": 12.7}, {"step": "CH3CHNCH3* → CH3CHNCH3(g)", "times": "2/3", "rev-vdW-DF2": [2.23, 2.23, -4.3, -0.3, 2.5], "r²SCAN+rVV10": [2.52, 2.52, -7.3, -2.8, 0.3], "optB88-vdW": [2.23, 2.23, -4.3, -0.3, 2.5], "RPBE": [1.06, 1.06, 8.2, 10.0, 11.2], "log10_prefactor": 19.3}, {"step": "HCN* → HCN(g)", "times": "2/3", "rev-vdW-DF2": [2.14, 2.14, -4.6, -0.8, 1.9], "r²SCAN+rVV10": [2.41, 2.41, -7.6, -3.2, -0.1], "optB88-vdW": [2.06, 2.06, -3.8, -0.1, 2.5], "RPBE": [1.33, 1.33, 3.9, 6.3, 7.9], "log10_prefactor": 18.0}, {"step": "2 NiSi(s) → Ni2Si(s) + Si*", "times": "1/2", "reaction_energy_eV": {"rev-vdW-DF2": -0.1, "r²SCAN+rVV10": -0.28, "optB88-vdW": -0.04, "RPBE": -0.16}}, {"step": "Ni* → Ni(s)", "reaction_energy_eV": {"rev-vdW-DF2": 0.51, "r²SCAN+rVV10": 0.51, "optB88-vdW": 0.49, "RPBE": 0.59}}, {"step": "1/2 Ni(s) + Si* → 1/2 NiSi2(s)", "times": "2", "reaction_energy_eV": {"rev-vdW-DF2": -0.02, "r²SCAN+rVV10": 0.07, "optB88-vdW": -0.04, "RPBE": 0.0}}, {"step": "2/3 NiSi2(s) → 1/3 Ni2Si(s) + Si*", "times": "3/2", "reaction_energy_eV": {"rev-vdW-DF2": -0.34, "r²SCAN+rVV10": -0.43, "optB88-vdW": -0.31, "RPBE": -0.36}}]}, {"dose": "Si3H8", "sum": "Ni* + 1/3 Si3H8(g) → NiSi(s) + 8/3 H*", "steps": [{"step": "Si3H8(g) → Si3H8*", "times": "1/3", "rev-vdW-DF2": [-0.6, 0.0, 4.9, 4.9, 4.8], "r²SCAN+rVV10": [-0.63, 0.0, 4.9, 4.9, 4.8], "optB88-vdW": [-0.67, 0.0, 4.9, 4.9, 4.8], "RPBE": [0.28, 0.28, -2.0, -1.3, -0.8]}, {"step": "Si3H8* → SiH3SiHSiH3* + H*", "times": "1/3", "note": "Its lowest proposed path had no saddle. Any further barrier is the height of a pose on that path over the lowest one.", "rev-vdW-DF2": [-1.34, 0.0, 13.0, 13.1, 13.1], "r²SCAN+rVV10": [-1.53, 0.0, 13.0, 13.1, 13.1], "optB88-vdW": [-1.34, 0.0, 13.0, 13.1, 13.1], "RPBE": [-1.32, 0.0, 13.0, 13.1, 13.1], "log10_prefactor": 13.1}, {"step": "SiH3SiHSiH3* → SiH3SiH* + SiH3*", "times": "1/3", "rev-vdW-DF2": [-0.57, 0.48, 7.6, 8.5, 9.1], "r²SCAN+rVV10": [-0.66, 0.5, 7.4, 8.3, 9.0], "optB88-vdW": [-0.52, 0.57, 6.6, 7.7, 8.4], "RPBE": [-0.53, 0.72, 5.1, 6.4, 7.3], "bonds_at_the_saddle": "Si–Si 3.07 Å", "log10_prefactor": 12.7}, {"step": "SiH3SiH* → SiH3* + SiH*", "times": "1/3", "rev-vdW-DF2": [-1.04, 0.27, 9.8, 10.2, 10.6], "r²SCAN+rVV10": [-1.26, 0.15, 11.1, 11.3, 11.5], "optB88-vdW": [-0.92, 0.38, 8.6, 9.3, 9.7], "RPBE": [-0.97, 0.39, 8.5, 9.2, 9.7], "bonds_at_the_saddle": "Si–Si 2.51 Å", "log10_prefactor": 12.6}, {"step": "SiH3* → SiH2* + H*", "times": "2/3", "rev-vdW-DF2": [-0.44, 0.41, 8.4, 9.1, 9.5], "r²SCAN+rVV10": [-0.56, 0.31, 9.4, 9.9, 10.3], "optB88-vdW": [-0.39, 0.54, 7.0, 7.9, 8.6], "RPBE": [-0.4, 0.5, 7.4, 8.2, 8.8], "bonds_at_the_saddle": "Si–H 2.18 Å", "log10_prefactor": 12.6}, {"step": "SiH2* → SiH* + H*", "times": "2/3", "rev-vdW-DF2": [-0.92, 0.3, 9.6, 10.0, 10.4], "r²SCAN+rVV10": [-1.16, 0.25, 10.1, 10.5, 10.8], "optB88-vdW": [-0.81, 0.41, 8.3, 9.0, 9.5], "RPBE": [-0.87, 0.34, 9.1, 9.6, 10.0], "bonds_at_the_saddle": "Si–H 1.81 Å", "log10_prefactor": 12.7}, {"step": "SiH* → Si* + H*", "rev-vdW-DF2": [-0.28, 0.56, 7.5, 8.5, 9.2], "r²SCAN+rVV10": [-0.32, 0.56, 7.5, 8.5, 9.2], "optB88-vdW": [-0.27, 0.62, 6.9, 8.0, 8.8], "RPBE": [-0.26, 0.6, 7.1, 8.2, 8.9], "bonds_at_the_saddle": "Si–H 2.02 Å", "log10_prefactor": 13.5}, {"step": "Ni* → Ni(s)", "values": "as above"}, {"step": "1/2 Ni(s) + Si* → 1/2 NiSi2(s)", "times": "2", "values": "as above"}, {"step": "NiSi2(s) → NiSi(s) + Si*", "reaction_energy_eV": {"rev-vdW-DF2": -0.47, "r²SCAN+rVV10": -0.5, "optB88-vdW": -0.44, "RPBE": -0.46}}]}]}, "competing_reactions": {"fastest_steps_of_each_reactant_and_ligand": {"Ni(Me-amd)2*": [{"step": "Ni(Me-amd)2* → Ni(Me-amd)* + Me-amd*", "values": "as above"}, {"step": "Ni(Me-amd)2* → Ni(CH3NC(CH3)NCH2)(Me-amd)* + H*", "rev-vdW-DF2": [-1.02, 1.41, -1.2, 1.2, 2.8], "r²SCAN+rVV10": [-1.19, 1.48, -2.0, 0.5, 2.3], "optB88-vdW": [-1.0, 1.42, -1.4, 1.0, 2.7], "RPBE": [-1.09, 1.4, -1.2, 1.2, 2.9], "bonds_at_the_saddle": "C–H 1.92 Å", "log10_prefactor": 13.5}, {"step": "Ni(Me-amd)2* + H* → Ni(Me-amd)* + HMe-amd*", "rev-vdW-DF2": [-0.93, 1.67, -3.2, -0.1, 2.0], "r²SCAN+rVV10": [-0.96, 1.92, -5.8, -2.3, 0.1], "optB88-vdW": [-0.79, 1.73, -3.8, -0.6, 1.6], "RPBE": [-1.16, 1.53, -1.6, 1.1, 3.1], "bonds_at_the_saddle": "Ni–N 3.06 Å, N–H 1.31 Å", "log10_prefactor": 14.6}, {"step": "Ni(Me-amd)2* → Ni(Me-amd)2(g)", "rev-vdW-DF2": [4.87, 4.87, -28.4, -19.6, -13.4], "r²SCAN+rVV10": [5.34, 5.34, -33.3, -23.7, -16.9], "optB88-vdW": [4.96, 4.96, -29.3, -20.4, -14.1], "RPBE": [2.36, 2.36, -1.6, 2.5, 5.4], "log10_prefactor": 23.3}], "Si3H8*": [{"step": "Si3H8* → SiH3SiHSiH3* + H*", "values": "as above"}, {"step": "Si3H8* → SiH3SiH2SiH2* + H*", "rev-vdW-DF2": [-1.22, 0.0, 12.4, 12.3, 12.2], "r²SCAN+rVV10": [-1.47, 0.0, 13.0, 13.1, 13.1], "optB88-vdW": [-1.14, 0.15, 10.6, 10.8, 10.9], "RPBE": [-1.12, 0.1, 11.1, 11.2, 11.3], "bonds_at_the_saddle": "Si–H 1.88 Å", "log10_prefactor": 12.3}, {"step": "Si3H8* → Si3H8(g)", "rev-vdW-DF2": [0.6, 0.6, 10.6, 11.6, 12.2], "r²SCAN+rVV10": [0.63, 0.63, 10.2, 11.3, 12.0], "optB88-vdW": [0.67, 0.67, 9.8, 10.9, 11.7], "RPBE": [-0.28, 0.0, 13.0, 13.1, 13.1], "log10_prefactor": 16.8}], "Me-amd*": [{"step": "Me-amd* → CH3CNCH3* + CH3N*", "values": "as above"}, {"step": "Me-amd* → CH3NC(CH3)NCH2* + H*", "rev-vdW-DF2": [-0.11, 1.38, 0.0, 2.3, 3.9], "r²SCAN+rVV10": [-0.18, 1.45, -0.8, 1.6, 3.3], "optB88-vdW": [-0.12, 1.37, 0.1, 2.3, 3.9], "RPBE": [-0.03, 1.58, -2.1, 0.5, 2.3], "bonds_at_the_saddle": "C–H 2.92 Å", "log10_prefactor": 14.4}]}, "the_precursor_alone": {"about": "One dose and purge of the precursor on the clean face at 400 °C, in rev-vdW-DF2's simulation.", "gases_given_off_less_taken_up_per_nm2": {"CH3NC(CH3)NCH2(g)": 18000, "Ni(Me-amd)2(g)": -9600, "H2(g)": 9500, "CH3CHNCH3(g)": 620, "HCN(g)": 590, "HMe-amd(g)": 72, "CH2NH(g)": 22}, "left_on_each_nm2": {"Ni*": 7.8, "N*": 3.9, "Ni(CH3NC(CH3)NCH2)*": 0.97, "CCN*": 0.4}, "one_of_its_routes": "Ni(Me-amd)2(g) → Ni(s) + 2 CH3NC(CH3)NCH2(g) + H2(g)", "steps": [{"step": "Ni(Me-amd)2(g) → Ni(Me-amd)2*", "values": "as above"}, {"step": "Ni(Me-amd)2* → Ni(Me-amd)* + Me-amd*", "values": "as above"}, {"step": "Ni(Me-amd)* → Ni(CH3NC(CH3)NCH2)* + H*", "times": "2", "rev-vdW-DF2": [-0.38, 1.35, 0.0, 2.3, 3.9], "r²SCAN+rVV10": [-0.54, 1.31, 0.5, 2.7, 4.2], "optB88-vdW": [-0.41, 1.43, -0.8, 1.6, 3.3], "RPBE": [-0.27, 1.48, -1.4, 1.1, 2.9], "bonds_at_the_saddle": "C–H 1.69 Å", "log10_prefactor": 14.1}, {"step": "Ni(CH3NC(CH3)NCH2)* → Ni* + CH3NC(CH3)NCH2*", "times": "2", "rev-vdW-DF2": [0.2, 0.81, 3.2, 4.7, 5.7], "r²SCAN+rVV10": [0.24, 0.83, 3.0, 4.6, 5.6], "optB88-vdW": [0.23, 0.88, 2.5, 4.1, 5.3], "RPBE": [0.39, 1.14, -0.3, 1.8, 3.3], "bonds_at_the_saddle": "Ni–N 3.02 Å", "log10_prefactor": 11.8}, {"step": "Ni* + Me-amd* → Ni(Me-amd)*", "rev-vdW-DF2": [0.07, 0.7, 5.7, 7.0, 7.9], "r²SCAN+rVV10": [0.13, 0.78, 4.8, 6.2, 7.2], "optB88-vdW": [0.06, 0.68, 5.9, 7.1, 8.0], "RPBE": [-0.15, 0.57, 7.1, 8.1, 8.8], "bonds_at_the_saddle": "Ni–N 2.04 Å", "log10_prefactor": 13.1}, {"step": "CH3NC(CH3)NCH2* → CH3NC(CH3)NCH2(g)", "times": "2", "rev-vdW-DF2": [3.27, 3.27, -13.8, -8.0, -3.9], "r²SCAN+rVV10": [3.65, 3.65, -17.9, -11.3, -6.7], "optB88-vdW": [3.28, 3.28, -14.0, -8.1, -4.0], "RPBE": [1.87, 1.87, 1.1, 4.3, 6.6], "log10_prefactor": 20.7}, {"step": "2 H* → H2*", "rev-vdW-DF2": [1.15, 1.33, -0.4, 2.0, 3.7], "r²SCAN+rVV10": [1.43, 1.52, -2.3, 0.4, 2.3], "optB88-vdW": [1.15, 1.39, -1.0, 1.5, 3.2], "RPBE": [1.08, 1.35, -0.6, 1.8, 3.5], "bonds_at_the_saddle": "H–H 0.88 Å", "log10_prefactor": 13.7}, {"step": "H2* → H2(g)", "rev-vdW-DF2": [0.07, 0.07, 10.9, 10.9, 10.8], "r²SCAN+rVV10": [0.06, 0.06, 11.0, 11.0, 10.9], "optB88-vdW": [0.08, 0.08, 10.7, 10.7, 10.7], "RPBE": [-0.02, 0.0, 11.8, 11.6, 11.4], "log10_prefactor": 11.5}, {"step": "Ni* → Ni(s)", "values": "as above"}]}, "by_thermodynamics": {"about": "Each reactant's most favourable overall reaction by itself or with the film, whatever its rate, among the calculated solids and this network's gases, by rev-vdW-DF2's free energy at 300 °C.", "Ni(Me-amd)2": {"reaction": "23 NiSi(s) + Ni(Me-amd)2(g) → 12 Ni2Si(s) + Si3N4(s) + 8 SiC(s) + 9 H2(g)", "electronic energy, and free energy at 200, 300 and 400 °C with each gas at 1 bar, in eV": {"rev-vdW-DF2": [-8.22, -13.68, -14.43, -15.18], "r²SCAN+rVV10": [-9.9, -15.35, -16.11, -16.86], "optB88-vdW": [-9.29, -14.75, -15.51, -16.26], "RPBE": [-4.71, -10.17, -10.93, -11.68]}, "agreement": "The functionals agree on the sign at 300 °C, where they differ by up to 5.18 eV, or 36% of its mean size."}, "Si3H8": {"reaction": "3 NiSi(s) + Si3H8(g) → 3 NiSi2(s) + 4 H2(g)", "electronic energy, and free energy at 200, 300 and 400 °C with each gas at 1 bar, in eV": {"rev-vdW-DF2": [-0.84, -2.31, -2.58, -2.85], "r²SCAN+rVV10": [-1.04, -2.51, -2.78, -3.06], "optB88-vdW": [-0.44, -1.91, -2.18, -2.46], "RPBE": [-0.26, -1.73, -2.0, -2.28]}, "agreement": "The functionals agree on the sign at 300 °C, where they differ by up to 0.78 eV, or 33% of its mean size."}}, "decomposition_in_the_gas": {"method": "Single points in Gaussian bases in our DFT code, on PBE0-D3(BJ) structures, for the single steps that a search with the learned potential OrbMol-v2 found likeliest. Saddles have transition-state theory's rates, and bonds that break without one a ceiling, from rejoining at every collision. The rates are for 10 Pa of the vapour in 100 Pa of N2, and are forward ones alone, so less is lost where the products rejoin. Surfaces, chains and routes of several steps aren't counted, and can be far faster. Against 5 measured rates of silanes' and aluminium alkyls' eliminations at high pressure, the rates were off by a mean factor of 18.1 in ωB97M-V, 19.8 in PBE0-D3(BJ) and 86.0 in r²SCAN-D4. As free-energy barriers, in ωB97M-V, 8 differences between them of over 0.2 eV (0.68 on average) were 29% off, and 100% had the right sign. So ωB97M-V missed our pass mark (tenfold, with differences under 50% off and 85% right in sign). No transition metal's rate was checked, nor the slowing at low pressure. These rates aren't in the simulation.", "Ni(Me-amd)2": {"fastest_at_400_°C": "Ni(Me-amd)2 → NiH(Me-amd) + CH3NC(CH3)NCH2", "doubts": ["Some of these results are doubtful; see the notes after them."], "log10 of a ceiling on the calculated channels' forward rate per second at 200, 300 and 400 °C": {"ωB97M-V": [-7.4, -2.3, 1.3], "PBE0-D3(BJ)": [-8.8, -3.4, 0.4], "r²SCAN-D4": [-7.5, -3.5, -0.3], "ωB97M(2)": [-10.5, -4.7, -1.8], "CCSD(T)": [-9.3, -5.1, -1.8]}, "notes_on_the_results": {"doubts": ["The fastest channel, Ni(Me-amd)2 → NiH(Me-amd) + CH3NC(CH3)NCH2, needs a change of spin, so its real rate may be lower by many powers of ten.", "ωB97M-V's energy of Ni(Me-amd)2 → NiH(Me-amd) + CH3NC(CH3)NCH2 is 43 kJ/mol below CCSD(T)'s 326 (both electronic), so the main value is unsure.", "The energy of Ni(Me-amd)2 → NiH(Me-amd) + CH3NC(CH3)NCH2 by ωB97M(2) lies 43 kJ/mol outside the other functionals' 283 to 305 (all electronic). Either side may be wrong."]}}, "Si3H8": {"fastest_at_400_°C": "Si3H8 → SiH3SiH + SiH4", "log10 of a ceiling on the calculated channels' forward rate per second at 200, 300 and 400 °C": {"ωB97M-V": [-6.4, -2.3, 0.6], "PBE0-D3(BJ)": [-8.8, -4.2, -1.2], "r²SCAN-D4": [-8.9, -4.2, -1.1], "ωB97M(2)": [-6.9, -2.7, 0.2], "CCSD(T)": [-7.0, -2.7, 0.2]}}}}, "simulated_growth": {"about": "Simulated every 25 °C. Growth is the metal's atoms a nm² in the last cycle, and counts from 0.15. It's unlimited, as in chemical vapour deposition, if it's over 30 or if a dose of the precursor by itself still deposits over a quarter as much after 200 to 1,900 s of it, on the shared steps, which lack any traps or routes that this cycle's add. That deposit may then still be changing, by tenfold or more. What one reactant deposits otherwise is named at about that share, and etching is a net loss of the metal. Such rates assume an endless supply of gas. Self-limited growth needn't be saturated, since the cycle may clear the residues that stop a reactant by itself. A window is where growth is self-limited, the metal's share of the deposit is within 9 at.% of the film's, the precursor doesn't go on depositing with its residues, and no foreign solid is named. One is named only if it's favoured at the end of every dose (in unlimited growth, of the precursor's), among the elements and the incomplete set of compounds, nearly all binary, that were calculated. The face also has to hold over one atom a nm² of each of its foreign elements, even if only in whole ligands, so a solid may be favoured within a window too. Of several, the one that gains most for each of its atoms is named, though another may be more stable. Where the cycles swing, and no solid passes that test in all of them, one that passes it in over half of them is named. Wherever growth passed those tests as self-limited, up to five cycles were also run with the precursor's dose 100 times as long, and likewise with that of any co-reactant with Al or Zn. The precursor's part of a deposit is its metal, and that co-reactant's is all the rest. Unless that part was then under 4.5 atoms a nm², or under 7.5 times the usual growth, whole runs followed with the dose 10 and 100 times as long, and one that swings gives its mean. A rise from one length to the next is steep if each usual dose's length adds over 0.15 atoms a nm², and over a quarter of the usual growth. Growth doesn't count as self-limited where that part passes 45 atoms a nm² (80 for the precursor on a metal, with a co-reactant of Si or B, or with one of Al or Zn where the precursor alone deposits under 0.15) with or after a steep rise, even if it then levels off. Where the hundredfold dose gave under 45, but over 13.5 and over 22.5 times the usual growth, a dose 1,000 times as long was run too, which counts only if its own rise is steep. All those runs start from the clean face, which a longer dose can poison sooner, so a rise can be missed. The amounts are given up to 400 °C, and not for the further runs. All four functionals put every checked deposition from a halide, a carbonyl or RuO4 too far uphill, by about half of its enthalpy's mean size, so a lack of growth, or etching, may be false even where they agree.", "doubt": "Any metal from the precursor by itself grows at this compound face's rates, though it would soon cover the face, so such growth may be false. As the precursor lands, a ligand already lets go of much of its hold on the metal, so its binding includes that, and its first barriers aren't those of the whole molecule. Whether a search finds such a form is partly chance, and can make similar precursors' binding differ by over 2 eV. The precursor's carbon has no sink in the model's main runs, so any that stays shuts the face, and limits the growth by assumption. A lack of deposition by the precursor alone, or a window's upper end, is therefore no sign that it's stable. In the other limit, if its carbon can also become graphite with no barrier, which may be too easy, the precursor alone first goes on depositing at 150 °C in rev-vdW-DF2. Only bare C atoms and chains become graphite, so any other fragments can jam the face, and delay that by over 100 K. At 125 to 150 °C in rev-vdW-DF2; 175 to 200 °C in r²SCAN+rVV10 the cycles don't settle, but swing, and their mean is given. Such swings need the model's uniform layer, and may not be real. In rev-vdW-DF2 at 350 to 400 °C a dose converts or removes nearly all of the main solid in the one layer within reach, so with a deeper reach it might go on. Near or below the simulated amounts of N*, DFT's layers rebuild the face or react, so their saturation is unsure, and a real face may go on reacting.", "rev-vdW-DF2": {"outcomes": {"50 to 125 °C": "no growth of NiSi, with solid C favoured", "150 to 325 °C": "unlimited growth, off the film's composition, with solid C favoured", "350 to 450 °C": "unlimited growth, off the film's composition, with solid C favoured; a dose converts or removes nearly all of the main solid within reach, so the amounts may depend on that assumed depth", "475 °C": "unlimited growth, with solid C favoured; a dose converts or removes nearly all of the main solid within reach, so the amounts may depend on that assumed depth; the precursor by itself deposits more if its residues can form Ni3C (which is unstable to its elements at 300 °C, and so stands for an impure film)", "500 to 625 °C": "unlimited growth, off the film's composition, with solid C favoured; a dose converts or removes nearly all of the main solid within reach, so the amounts may depend on that assumed depth; the precursor by itself deposits more if its residues can form Ni3C (which is unstable to its elements at 300 °C, and so stands for an impure film)", "650 °C": "unlimited growth, off the film's composition, with solid C favoured; the precursor by itself deposits more if its residues can form Ni3C (which is unstable to its elements at 300 °C, and so stands for an impure film)"}, "°C": [100, 150, 200, 250, 300, 350, 400], "Ni in a cycle": [0, 0.87, 1.4, 1.9, 2.6, 1700, 9000], "Si in a cycle": [0, 0.57, 2.8, 3.9, 5.2, 3500, 18000], "Ni from the precursor alone, with no sink for its carbon": [0, 0.31, 4.5, 52, 360, 820, 15], "the same if its residues can form solids": [0, 0.31, 4.5, 51, 350, 790, 50], "Ni from the precursor alone, if its residues can form solids, and its carbon graphite, with no barrier": [0, 0.31, 4.5, 51, 410, 2300, 8700], "still_changing_in_the_last_cycle": "75, 200 to 250 and 300 to 325 °C", "where_the_layer_swings_from_cycle_to_cycle_so_that_the_last_ones'_mean_is_given": "125 to 150 °C", "C left in broken ligands by its first dose": [18, 17, 8.3, 21, 11, 8.9, 4.7], "at_125_°C_where_the_cycles_give_no_growth": {"left_on_each_nm2": {"CH2N*": 4.1, "Ni*": 3.8, "SiN(C(CH3)(NCH3))(CH3)*": 2.8, "H*": 2.6}}}, "r²SCAN+rVV10": {"outcomes": {"50 to 75 °C": "no growth of NiSi, with solid Si3N4 favoured", "100 to 125 °C": "no growth of NiSi, with solid C favoured", "150 to 350 °C": "unlimited growth, off the film's composition, with solid C favoured", "375 °C": "no growth of NiSi, with solid C favoured", "400 to 550 °C": "unlimited growth, off the film's composition, with solid C favoured; a dose converts or removes nearly all of the main solid within reach, so the amounts may depend on that assumed depth", "575 to 600 °C": "no growth of NiSi, with solid C favoured; the precursor by itself deposits more if its residues can form Ni3C (which is unstable to its elements at 300 °C, and so stands for an impure film)", "625 to 650 °C": "unlimited growth, off the film's composition, with solid C favoured; the precursor by itself deposits more if its residues can form Ni3C (which is unstable to its elements at 300 °C, and so stands for an impure film)"}, "°C": [100, 150, 200, 250, 300, 350, 400], "Ni in a cycle": [0, 0.75, 0.52, 0.29, 1.1, 0.4, 1300], "Si in a cycle": [0, 0, 0.76, 0.59, 2.2, 0.81, 2600], "Ni from the precursor alone, with no sink for its carbon": [0, 0.82, 8.7, 62, 400, 130, 1.5], "the same if its residues can form solids": [0, 0.82, 8.7, 62, 400, 100, 4.7], "Ni from the precursor alone, if its residues can form solids, and its carbon graphite, with no barrier": [0, 0.82, 8.7, 63, 440, 1200, 3000], "still_changing_in_the_last_cycle": "150, 250 to 275 and 325 to 375 °C", "earlier_cycles_that_did_grow_where_the_last_doesn't,_if_ten_or_more": {"375 °C": 72}, "where_the_layer_swings_from_cycle_to_cycle_so_that_the_last_ones'_mean_is_given": "175 to 200 °C", "C left in broken ligands by its first dose": [19, 18, 19, 19, 18, 11, 7.9], "at_125_°C_where_the_cycles_give_no_growth": {"left_on_each_nm2": {"Ni*": 7.8, "CH2N*": 6.5, "SiN(C(CH3)(NCH3))(CH3)*": 2.8, "H*": 2.7}, "most_limiting_step": "Ni(Me-amd)* → Ni(CH3NC(CH3)NCH2)* + H*, in the dose and purge of Si3H8. Its barrier on the bare face is 1.31 eV. Made ten times faster both ways, it raises the growth a few cycles later from 0.091 to 0.44, the most of 6 tried that pile up no residue. Over the last 20 of 200 more cycles the mean growth is 1.7 with that haste, and 0.13 without."}}, "optB88-vdW": {"outcomes": {"50 to 125 °C": "no growth of NiSi, with solid C favoured", "150 °C": "self-limited growth, off the film's composition, with solid C favoured", "175 °C": "unlimited growth, with solid C favoured", "200 to 225 °C": "unlimited growth, off the film's composition, with solid C favoured; the precursor by itself deposits more if its residues can form Ni3C (which is unstable to its elements at 300 °C, and so stands for an impure film)", "250 °C": "unlimited growth, off the film's composition, with solid C favoured", "275 to 400 °C": "unlimited growth, off the film's composition, with solid C favoured; a dose converts or removes nearly all of the main solid within reach, so the amounts may depend on that assumed depth", "425 to 650 °C": "unlimited growth, off the film's composition, with solid C favoured; a dose converts or removes nearly all of the main solid within reach, so the amounts may depend on that assumed depth; the precursor by itself deposits more if its residues can form Ni3C (which is unstable to its elements at 300 °C, and so stands for an impure film)"}, "°C": [100, 150, 200, 250, 300, 350, 400], "Ni in a cycle": [0, 0.28, 1.0, 10, 52, 310, 2000], "Si in a cycle": [0, 0.14, 2.0, 21, 100, 610, 3900], "Ni from the precursor alone, with no sink for its carbon": [0, 0.058, 0.71, 2.7, 1.7, 14, 150], "the same if its residues can form solids": [0, 0.058, 1.2, 2.4, 1.7, 13, 480], "Ni from the precursor alone, if its residues can form solids, and its carbon graphite, with no barrier": [0, 0.058, 1.2, 3.7, 45, 370, 1800], "still_changing_in_the_last_cycle": "200 to 225 °C", "C left in broken ligands by its first dose": [18, 18, 12, 5.7, 3.7, 2.3, 0.9], "at_125_°C_where_the_cycles_give_no_growth": {"left_on_each_nm2": {"CH2N*": 8.3, "SiN(C(CH3)(NCH3))(CH3)*": 2.8, "Ni*": 2.7, "H*": 2.6}, "most_limiting_step": "2 H* → H2*, in the dose and purge of Si3H8. Its barrier on the bare face is 1.39 eV. Made ten times faster both ways, it raises the growth a few cycles later from 0.04 to 0.073, the most of 17 tried that pile up no residue. Over the last 20 of 200 more cycles the mean growth is 0.083 with that haste, and 0.04 without."}}, "RPBE": {"outcomes": {"50 to 125 °C": "no growth of NiSi, with solid Si3N4 favoured", "150 to 175 °C": "self-limited growth, off the film's composition, with solid C favoured", "200 °C": "self-limited growth, off the film's composition", "225 to 250 °C": "self-limited growth, off the film's composition, with solid C favoured", "275 °C": "self-limited growth, off the film's composition, with solid C favoured; a dose converts or removes nearly all of the main solid within reach, so the amounts may depend on that assumed depth", "300 to 325 °C": "unlimited growth, off the film's composition, with solid C favoured; a dose converts or removes nearly all of the main solid within reach, so the amounts may depend on that assumed depth", "350 to 650 °C": "unlimited growth, off the film's composition, with solid C favoured"}, "°C": [100, 150, 200, 250, 300, 350, 400], "Ni in a cycle": [0, 0.45, 2.4, 6.2, 20, 88, 980], "Si in a cycle": [0, 0.23, 1.2, 3.1, 9.9, 22, 38], "Ni from the precursor alone, with no sink for its carbon": [0.015, 0.015, 0.037, 0.45, 5.4, 87, 980], "Ni from the precursor alone, if its residues can form solids, and its carbon graphite, with no barrier": [0.015, 0.015, 0.037, 0.44, 5.4, 87, 980], "atoms a nm² in a cycle with longer doses of Ni(Me-amd)2": {"275 °C": {"times as long": [1, 10, 100], "Ni": [13, 20, 150], "Si": [6.5, 8.0, 8.0]}}, "still_changing_in_the_last_cycle": "50 and 125 °C", "C left in broken ligands by its first dose": [13, 7.0, 0.88, 1.7, 11, 7.1, 1.9], "at_125_°C_where_the_cycles_give_no_growth": {"left_on_each_nm2": {"CH2N*": 5.0, "H*": 2.6, "SiN(C(CH3)(NCH3))(CH3)*": 2.4, "Ni*": 1.4}, "most_limiting_step": "CH2N* → HCN* + H*, in the dose and purge of Si3H8. Its barrier on the bare face is 1.39 eV. Made ten times faster both ways, it raises the growth a few cycles later from 0.059 to 0.14, the most of 17 tried that pile up no residue. Over the last 20 of 200 more cycles the mean growth is 0.23 with that haste, and 0.05 without."}}, "rev-vdW-DF2, if every adsorbate crowds every other": {"50 to 125 °C": "no growth of NiSi, with solid Si3N4 favoured", "150 °C": "no growth of NiSi, with solid C favoured", "175 to 200 °C": "no growth of NiSi, with solid SiC favoured", "225 to 250 °C": "no growth of NiSi, with solid Si3N4 favoured", "275 to 375 °C": "no growth of NiSi", "400 to 650 °C": "unlimited growth, off the film's composition, with solid C favoured"}}, "one_simulated_cycle": {"about": "The mean of the last 31 of the 100 cycles, which swing, of rev-vdW-DF2's simulation at 150 °C, on each nm². Only the largest amounts are given.", "doses": [{"dose": "Ni(Me-amd)2", "gases_given_off_less_taken_up": {"CH3CHNCH3(g)": 1.5, "Ni(Me-amd)2(g)": -0.87, "HCN(g)": 0.69, "H2(g)": 0.23, "HMe-amd(g)": 0.23, "CH3NC(CH3)NCH2(g)": 0.0095}, "left_after_its_purge": {"CH2N*": 5.8, "SiN(C(CH3)(NCH3))(CH3)*": 2.8, "H*": 2.6, "Ni*": 1.6, "CH2*": 1.3, "N*": 1.3}, "change_in_solids": {"Ni2Si(s)": 0.41, "NiSi(s)": -0.4, "Ni3Si2(s)": -0.03}}, {"dose": "Si3H8", "gases_given_off_less_taken_up": {"H2(g)": 1.1, "HCN(g)": 0.79, "Si3H8(g)": -0.19, "CH3CHNCH3(g)": 0.034, "CH2NH(g)": 0.022, "CH3NH2(g)": 0.0091, "CH3NC(CH3)NCH2(g)": 0.0063}, "left_after_its_purge": {"CH2N*": 5.0, "SiN(C(CH3)(NCH3))(CH3)*": 2.8, "H*": 2.6, "CH2*": 1.3, "N*": 1.3, "Ni*": 1.2}, "change_in_solids": {"NiSi(s)": 0.66, "Ni2Si(s)": -0.13, "Ni3Si2(s)": 0.047}}]}, "simulated_window_up_to_400_°C": {"rev-vdW-DF2": "none", "r²SCAN+rVV10": "none", "optB88-vdW": "none", "RPBE": "none", "agreement": "No functional has one.", "rev-vdW-DF2, if every adsorbate crowds every other": "none", "self-limited growth, without the window's other conditions": {"rev-vdW-DF2": "none", "r²SCAN+rVV10": "none", "optB88-vdW": "150 °C", "RPBE": "150 to 275 °C"}}}